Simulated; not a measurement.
{"formula": "PdPt2As", "space_group": "Cmcm", "property": "electric field gradients and quadrupole couplings", "method": {"name": "r²SCAN", "program": "dft", "known_error": "In our tests on 74 crystals, 83 quadrupole couplings of various elements lay typically 10% from the measured ones, and within 25% four times in five, though small ones can be far off."}, "notes": ["The gradients are for atoms at rest. Vzz is the tensor's principal value of largest size. A coupling is the size of eQVzz/h, for the isotope's tabulated quadrupole moment Q (Stone, IAEA, INDC(NDS)-0833, 2021).", "Spin–orbit coupling is left out, which can move the gradients at and beside Pt. In our tests it moved some heavy elements' by next to nothing, and Bi's in Bi₂Se₃ by over half."], "caution": "Some of these results are doubtful; see the notes after them.", "values": {"sites": {"Pd": {"Vzz_1e21_V_per_m2": null}, "Pt": {"Vzz_1e21_V_per_m2": null}, "As": {"Vzz_1e21_V_per_m2": -4.39, "asymmetry": 0.75, "Vzz_axis": "along c", "isotope": "75As", "quadrupole_coupling_size_MHz": 33.0, "highest_NQR_line_MHz": 18.0}}}, "structure": {"cell": {"a": 3.699, "b": 10.219, "c": 6.801}, "sites": [["Pd", "4c", 0, 0.0297, 0.25], ["Pt", "8f", 0, 0.3659, 0.0167], ["As", "4c", 0, 0.7927, 0.25]], "relaxed_in": "r²SCAN", "starting_structure": "a calculated one from the Alexandria database"}, "ground_state": {"method": "r²SCAN", "program": "dft", "energy_above_hull_meV_per_atom": 58, "magnetic_order": "none"}, "notes_on_the_results": {"notes": ["In 10²¹ V/m², Vzz comes out as +8.89 (asymmetry 0.13) at Pd and −8.85 (asymmetry 0.89) at Pt. That isn't given as a value, since it's what is left of large parts that cancel, on which our codes have disagreed.", "By Löwdin's projections, As's p orbital along the axis of Vzz holds 1.18 electrons, and the two across it 1.11 each on average. These counts move charge from anions to cations, so they compare only between sites with like neighbours, and to about 0.03 electron. In our tests an imbalance of under 0.2 electron followed the gradient poorly.", "Where the asymmetry is near 1, Vzz's sign and axis say little."]}, "run_times": {"this_property": ["r²SCAN single point with electric field gradients, 2 runs (8 atoms): 14 s (1,470 k-points) and 29 s (3,072 k-points) on 16 vCPUs.", "r²SCAN single point (8 atoms, 750 k-points): 26 s on 4 vCPUs (AMD EPYC).", "Together these used 13 vCPU-minutes."]}}